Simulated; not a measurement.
{"formula": "InNbO4", "space_group": "P2/c", "property": "point defect", "of": {"defect": "interstitial Nb"}, "method": {"name": "DD-RSH-CAM supercell at one k-point, with the atoms relaxed from where r²SCAN left them after a search in PBEsol, and corrected for its size, with r²SCAN's changes of energy in a larger supercell of 240 atoms", "program": "VASP 6.6.1, with our DFT code for the band gap and the permittivities, and pydefect 0.10.1 for the correction", "known_error": "This sort of defect wasn't checked systematically, but donors' levels deeper than 0.1 eV were 0.4 eV from measured ones on average, and anion vacancies' 0.2 eV; those tests had no larger supercell and no relaxation in the hybrid."}, "notes": ["Charges from +5 to −1 were calculated, in a supercell of 96 atoms whose images lie 11.3 Å apart. There, at one mean-value k-point, away from Γ, VASP relaxed 38 defect structures with PBEsol, and then, with r²SCAN, the best at each charge that the defect held. A relaxation stops, often at its first step in the second functional, once it is predicted to gain under 4 meV more in the first or 8 meV in the second, and that gain is counted. One that runs out of steps may have up to 50 meV left. The size correction (after Kumagai and Oba) uses a static permittivity of 16 to 26 by axis.", "Each charge's spin was chosen at a k-point that splits degenerate levels, and in PBEsol unless another came close there, so a higher one may be the true one. Only its likeliest places were calculated, so a lower one may have been missed. Only the nearest neighbours are listed, so longer bonds may be left out.", "The remaining notes are on the crystal's structure and ground state.", "In a wide-gap oxide of Ti, V, Nb, Ta, Mo or W, the gap in r²SCAN is typically 0 to 15% below the measured edge of absorption, by our tests."], "caution": "Some of these results are doubtful; see the notes after them.", "structure": {"cell": {"a": 4.858, "b": 5.798, "c": 5.153, "beta": 91.02}, "sites": [["In", "2e", 0, 0.1811, 0.25], ["Nb", "2f", 0.5, 0.6782, 0.25], ["O", "4g", 0.2403, 0.1188, 0.5985], ["O", "4g", 0.2851, 0.3974, 0.0615]], "relaxed_in": "r²SCAN", "starting_structure": "a measured one from the Crystallography Open Database"}, "values": {"host_band_gap_eV": 5.95, "stable_charges": [5, 4, 3, 2, 1, 0, -1], "transition_levels": [{"charges": "+5/+4", "above_valence_band_eV": 3.3, "below_conduction_band_eV": 2.65}, {"charges": "+4/+3", "above_valence_band_eV": 3.62, "below_conduction_band_eV": 2.33}, {"charges": "+3/+2", "above_valence_band_eV": 3.66, "below_conduction_band_eV": 2.29}, {"charges": "+2/+1", "above_valence_band_eV": 4.2, "below_conduction_band_eV": 1.75}, {"charges": "+1/0", "above_valence_band_eV": 4.53, "below_conduction_band_eV": 1.42}, {"charges": "0/-1", "above_valence_band_eV": 5.18, "below_conduction_band_eV": 0.77}], "capture_of_a_carrier": {"charge_before": 4, "captures": "hole", "zero_phonon_line_eV": 3.3, "relaxation_energy_eV": 1.38, "mean_phonon_energy_meV": 71, "huang_rhys_factor": 19.5, "classical_barrier_to_nonradiative_capture_eV": 0.67, "emission_peak_if_radiative_eV": 1.92, "emission_width_at_300_K_eV": 0.79}}, "ground_state": {"method": "r²SCAN", "program": "our DFT code", "energy_above_hull_meV_per_atom": 0, "magnetic_order": "none"}, "notes_on_the_results": {"notes": ["VASP then relaxed the perfect cell and seven of the defect's structures in DD-RSH-CAM, on the same lattice. The perfect cell's atoms moved by up to 0.03 Å, which gained 0.33 eV, and the defect's structures were given the same moves beforehand. The valence-band top is the perfect cell's highest level, moved by r²SCAN's step from its k-point to the true top. The gap of 5.95 eV is DD-RSH-CAM's by our DFT code on r²SCAN's structure, plus the 0.10 eV by which relaxing widened it at the cell's k-point. DD-RSH-CAM's share of exact exchange falls from 100% at short range to 21% at long range, which is the inverse of the crystal's electronic permittivity, and is half way between at 0.3 Å. Where a band edge is made of d levels whose shell isn't full, DD-RSH-CAM's gap can be far too wide: by 1 to 3 eV in the monoxides from MnO to NiO (Liu et al., 2020, J. Phys.: Condens. Matter 32, 015502). In our tests it is 0.7 eV too wide in TiO₂, whose shell is empty, and in LiCoO₂, whose cobalt has no moment, it is 6.5 eV where HSE06 gives 4.2.", "With r²SCAN, VASP also relaxed the states that are stable or nearly so in a larger supercell, of 240 atoms whose images lie 15.5 Å apart, and corrected them likewise. That changed their energies by +0.06 eV at +5, +0.05 eV at +4, +0.02 eV at +3, −0.03 eV at +2, −0.07 eV at +1, −0.11 eV at 0 and −0.14 eV at −1. DD-RSH-CAM wasn't run in that cell, and its energies at those charges are given the same changes.", "As the Fermi level rises through the gap, the defect's charge goes from +5 to +4, then +3, then +2, then +1, then 0, then −1. (+5/+4) lies 3.30 eV above the valence-band top and 2.65 eV below the conduction-band bottom. (+4/+3) lies 3.62 eV above the valence-band top and 2.33 eV below the conduction-band bottom. (+3/+2) lies 3.66 eV above the valence-band top and 2.29 eV below the conduction-band bottom. (+2/+1) lies 4.20 eV above the valence-band top and 1.75 eV below the conduction-band bottom. (+1/0) lies 4.53 eV above the valence-band top and 1.42 eV below the conduction-band bottom. (0/−1) lies 5.18 eV above the valence-band top and 0.77 eV below the conduction-band bottom.", "Counting from the valence-band top, the study from r²SCAN's energies, in HSE06's gap of 4.8 eV, has (+5/+4) at 2.67 eV; (+4/+3) at 2.97 eV; (+3/+2) at 3.06 eV; (+2/+1) at 3.45 eV; (+1/0) at 3.92 eV; (0/−1) at 4.17 eV. That puts (+5/+4) 2.13 eV, (+4/+3) 1.84 eV, (+3/+2) 1.75 eV, (+2/+1) 1.36 eV, (+1/0) 0.89 eV and (0/−1) 0.64 eV below HSE06's conduction-band bottom.", "At a charge of +3, with two unpaired electrons and 50% of the atoms' spin on one Nb, it has 6 O at 1.97 to 2.13 Å. At a charge of +2, with one unpaired electron and 81% of the atoms' spin on two Nb, it has 6 O at 1.97 to 2.12 Å. At a charge of +4, with one unpaired electron and 81% of the atoms' spin on two Nb, it has 6 O at 1.97 to 2.10 Å. At a charge of +1, it has 6 O at 2.01 to 2.24 Å. At a charge of +5, it has 6 O at 1.89 to 2.06 Å.", "The defect's own relaxation in DD-RSH-CAM gained 0.15 eV at +5, 0.13 eV at +4, 0.09 eV at +3, 0.12 eV at +2, 0.09 eV at +1, 0.24 eV at 0 and 0.12 eV at −1.", "At a charge of +4 the defect can capture a hole from the valence-band top, which frees 3.30 eV. The atoms then move, by 2.7 amu^½ Å in mass-weighted distance, and give 1.38 eV to phonons, so the emission peaks at 1.92 eV. Of that relaxation, 0.40 eV is the correction for the cell's size, mostly for the ions' polarisation beyond it. The motion and its forces are only those within the cell. By the forces that set off that motion, the phonons' mean energy is 71 meV, and so the Huang–Rhys factor is 19. That makes the band 0.74 eV wide at half its height in the cold, and 0.79 eV at 300 K. The two states' parabolas cross 0.67 eV up, which is the classical barrier to capture without light. Any error in DD-RSH-CAM's gap passes into these energies. Stiff modes rule the phonons' mean energy, so the Huang–Rhys factor is a lower bound. This hybrid's light wasn't checked against measurement.", "Where Nb has a partly filled d or f shell, its levels are less sure, since its starting structures and spins come from semilocal functionals, and a hybrid too can misplace such a shell. At a charge of +5 the correction for the cell's size is 2.9 eV. It takes the charge as a point, and hasn't been tested here at so high a charge, so what rests on that state is less sure than usual.", "In r²SCAN another spin lay about as low at a charge of +3 and +1. The hybrid may not have been run with that spin, so such a charge may be more stable than it seems here.", "The charge +3 is stable by only 0.02 eV, which is within this method's error, so it may not be stable at all."]}, "run_times": {"this_property": ["Our DFT code, r²SCAN DFPT permittivity and Born charges with their ground state (12 atoms, 72 k-points, further k-points of its own for the field's response): 17 s on 4 vCPUs (Intel Xeon 6975P-C).", "Our DFT code, RPA@r²SCAN dielectric matrix at one q-point with its ground state (12 atoms, 4 k-points, 1,303 empty bands, 150 eV screening cutoff): 20 s on 16 vCPUs (AMD EPYC).", "Our DFT code, DD-RSH-CAM single point (12 atoms, 36 k-points): 25 s on 16 vCPUs (AMD EPYC).", "Our DFT code, DD-RSH-CAM's screened stand-in single point with band energies (12 atoms, 36 k-points, bands at 12 k-points): 74 s on 16 vCPUs (AMD EPYC).", "Our DFT code, r²SCAN single point (12 atoms, 72 k-points): 4 s on 4 vCPUs (AMD EPYC 9R45).", "Our DFT code, HSE06 single point with band energies (12 atoms, 36 k-points, bands at 12 k-points): 70 s on 16 vCPUs (AMD EPYC).", "Our DFT code, r²SCAN single point with band energies (12 atoms, 128 k-points, bands at 4 k-points): 10 s on 4 vCPUs (AMD EPYC).", "Our DFT code, r²SCAN DFPT Γ-point phonons, permittivity and Born charges with their ground state (12 atoms, 72 k-points, further k-points of its own for the field's response): 79 s on 4 vCPUs (Intel Xeon Platinum 8375C).", "pydefect, finite-size charge corrections, 59 runs: 2 to 4 s each on 4 vCPUs, summing to 2.5 min.", "Its runs, timed or not, include those on the perfect crystal, and the semilocal search for the defect's structures."]}}